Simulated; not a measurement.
{"material": "amorphous SiO₂/largely crystalline HfO₂ with an oxide layer of 75% Ta and 25% Sn", "family": "dipole layers between amorphous silica and largely crystalline hafnia", "design": {"dopant": "Ta", "codopant": "Sn", "share": 25}, "added_cations_1e14_per_cm2": {"Sn": 1.81, "Ta": 5.44}, "method": "Learned potentials made this structure. NEP89 quenched the two films, and PET-MAD relaxed them, and then, with every mass set to 25 u, melted the middle of the stack at 5000 K, held it at 3200 K for 4.5 ps, cooled it to 1400 K in 9 ps and then to 100 K, and relaxed it. r²SCAN at 500 eV (PAW, Γ point, dipole correction) then relaxed it for up to 12 steps, towards 0.12 eV/Å. Atoms tagged 0 stayed where the potentials put them, and those tagged 2 moved as one body. The undoped stacks' and crystalline oxides' values were calculated beforehand in the DFT code, with the same PAW files. A threshold shift is the vacuum step of a blank, which is the same stack with a layer of HfO₂, less this stack's.", "check_against_measurements": "This method missed its check: for six elements, differences between mean shifts were 0.32 V off, where 0.25 was allowed and predicting no change gives 0.44. That supports a large change's direction, and not its size. The other quantities are unchecked. No measured shift was compared for Sn.", "limits": "There is no silicon channel, gate metal or fixed charge, and the layer was put at the interface by hand. The potentials have no explicit long-range electrostatics. PET-MAD's energies favour large dipoles more than r²SCAN's do, so it probably exaggerates differences between layers. The slab's free faces can set its gap. The melt's height is fixed by an assumed volume for each oxide, which the added thickness mostly repeats.", "note": "This is one small glass. Its step scatters from glass to glass by 0.6 to 1.2 V, depending on the layer, so only the mean of many is a prediction. A state's shares are as the DFT code divides it among the atoms, and another division would give other shares.", "zero_of_the_shifts": "The blank only adds HfO₂ to HfO₂, which should shift nothing, yet its vacuum step lies 0.26 ± 0.05 V from that of the stack with no layer, for an unknown cause. So the zero of these shifts is unsure by about that much, and those from the blank were mostly more negative than the measured ones. This layer's mean shift is negative from the blank and positive from the stack with no layer, so the calculation doesn't show which way it moves a threshold.", "threshold_shift_of_all_cells_V": {"mean": -0.155, "standard_error": 0.073, "cells": 118, "mean_from_the_stack_with_no_layer": 0.145}, "r2SCAN": {"vacuum_step_hafnia_less_silica_eV": -1.691, "slab_gap_eV": 2.706, "highest_filled_state_shares": {"Si": 0.01, "O": 0.95, "Hf": 0.03, "Ta": 0.01, "Sn": 0.0}, "lowest_empty_state_shares": {"Si": 0.0, "O": 0.53, "Hf": 0.04, "Ta": 0.06, "Sn": 0.37}, "threshold_shift_V": 0.424, "largest_force_left_eV_per_angstrom": 0.661, "dopants": {"Sn": {"effective_coordination_number": 5.36, "oxygen_bond_angstrom": 2.062, "share_of_its_oxygens_on_Si": 0.0, "share_of_its_oxygens_on_Hf": 0.82}, "Ta": {"effective_coordination_number": 5.32, "oxygen_bond_angstrom": 1.974, "share_of_its_oxygens_on_Si": 0.19, "share_of_its_oxygens_on_Hf": 0.77}}, "Si_O_Si_bridges": 44, "oxygens_on_one_Si": 8, "O_O_bonds": 0}, "structure_from_the_learned_potentials": {"cell_angstrom": [10.5, 10.5, 30.0], "elements": "Si O Si O O O O O O Si O O Si O O O Si O O O Si O O O Si O O O O O Si O Si Si Si Si Si Si O O O O O Si Si O O O Si O O Si O Si Si O O Si O Si O O O O Si O O O O O Si O O O O Hf O O O O Hf O O Hf O Hf Hf O O O O O Hf O Hf O Hf O Hf Hf Hf O Hf O Hf O Hf O Hf O O Hf O O Hf O Hf O O O O O O Hf Hf Hf Hf O O O O Hf O O O O O O O O O Hf O O Ta Sn Sn O O O O O O Ta O O O Ta O O Ta Ta O Ta O O O O O O O", "tags": "110101100111101110000000111110101111000111001001001010011001101110010001122221121222121211112112111212122211222112112211121112211222222211112212111111111111111111111111111", "positions_angstrom": [[9.521, 2.059, 11.48], [0.414, 1.404, 12.007], [9.562, 9.841, 6.679], [10.457, 7.084, 12.201], [8.583, 8.67, 6.07], [9.873, 3.671, 11.627], [2.686, 0.286, 12.834], [3.155, 3.699, 8.234], [9.185, 4.072, 5.974], [3.503, 5.074, 11.641], [3.052, 10.235, 10.359], [1.29, 8.173, 10.01], [7.66, 8.14, 9.934], [2.905, 9.26, 7.966], [3.963, 7.864, 9.881], [6.429, 2.913, 10.581], [2.724, 8.869, 9.551], [1.441, 1.63, 7.669], [7.373, 2.01, 6.153], [2.531, 6.176, 7.684], [7.741, 3.559, 6.605], [5.068, 5.57, 7.963], [2.299, 7.861, 5.743], [6.284, 1.317, 8.425], [3.831, 10.449, 11.79], [1.311, 3.131, 9.98], [9.134, 7.479, 10.009], [4.384, 3.783, 11.96], [8.387, 1.19, 12.31], [8.574, 0.166, 7.695], [8.308, 10.071, 12.155], [7.752, 3.458, 8.26], [4.858, 7.684, 11.241], [7.317, 2.343, 9.366], [5.533, 2.655, 11.917], [6.365, 3.221, 14.861], [7.122, 0.737, 7.168], [2.515, 6.272, 6.066], [0.587, 4.054, 7.689], [4.663, 9.066, 12.064], [6.39, 2.895, 13.268], [3.428, 5.363, 10.07], [2.121, 0.061, 5.765], [1.067, 1.28, 6.1], [10.319, 8.184, 13.4], [4.037, 5.784, 5.589], [10.129, 0.573, 5.766], [0.454, 5.635, 10.15], [3.575, 5.255, 8.518], [0.416, 9.106, 7.19], [7.842, 3.346, 15.473], [7.108, 8.424, 6.769], [5.362, 2.174, 15.62], [5.492, 5.781, 6.403], [1.964, 9.177, 6.64], [7.839, 9.611, 10.644], [7.261, 9.457, 13.214], [1.657, 3.068, 8.406], [7.347, 8.009, 8.329], [0.754, 4.293, 11.007], [6.414, 7.439, 10.757], [6.373, 9.893, 6.61], [4.259, 6.44, 12.143], [1.962, 4.694, 12.06], [0.114, 7.158, 10.59], [0.985, 2.749, 5.391], [1.237, 5.369, 5.518], [8.788, 1.913, 9.985], [6.233, 7.219, 6.137], [6.572, 4.59, 6.077], [0.334, 4.105, 6.088], [3.459, 7.001, 16.368], [3.07, 9.592, 17.54], [2.257, 8.141, 22.788], [0.494, 3.207, 24.603], [4.006, 7.027, 23.075], [5.751, 5.621, 22.589], [0.377, 1.855, 21.0], [4.115, 1.544, 20.936], [7.51, 0.4, 24.54], [5.589, 5.444, 20.374], [4.002, 3.211, 24.602], [0.5, 0.398, 24.546], [3.999, 1.776, 23.077], [9.12, 8.054, 14.574], [0.506, 7.024, 23.082], [7.294, 8.383, 18.714], [7.497, 3.21, 24.599], [7.438, 6.178, 16.579], [5.315, 4.541, 15.128], [0.469, 9.784, 20.683], [4.226, 4.406, 17.452], [9.248, 4.36, 24.176], [8.877, 6.996, 18.588], [4.053, 8.313, 18.84], [2.244, 0.364, 22.592], [4.146, 2.897, 18.99], [3.356, 9.518, 20.215], [5.843, 0.43, 20.347], [2.248, 4.359, 24.177], [4.768, 0.201, 16.644], [5.749, 2.892, 22.782], [2.243, 8.976, 15.685], [3.998, 5.651, 24.543], [0.496, 1.774, 23.074], [4.012, 8.459, 24.603], [9.806, 3.843, 15.704], [5.954, 3.722, 19.554], [5.751, 4.361, 24.171], [7.505, 8.46, 24.601], [5.756, 8.144, 22.78], [2.108, 0.436, 20.514], [8.482, 8.851, 20.414], [9.249, 5.62, 22.596], [2.32, 5.744, 20.464], [4.026, 6.844, 20.925], [9.259, 9.612, 24.172], [9.259, 8.142, 22.788], [1.485, 4.494, 19.053], [0.115, 2.676, 14.372], [9.494, 4.026, 19.918], [0.51, 8.457, 24.609], [5.195, 1.161, 18.585], [5.382, 6.17, 16.511], [9.246, 5.946, 20.25], [7.501, 1.776, 23.07], [5.758, 9.609, 24.172], [5.803, 8.982, 20.029], [2.496, 6.912, 18.827], [5.753, 0.367, 22.589], [7.497, 5.652, 24.549], [7.505, 7.027, 23.076], [4.002, 0.4, 24.545], [2.247, 2.888, 22.791], [9.254, 0.367, 22.585], [2.242, 5.616, 22.593], [6.623, 10.449, 15.704], [7.671, 10.444, 18.783], [0.492, 6.622, 20.962], [7.394, 6.396, 20.874], [0.5, 5.649, 24.553], [2.257, 9.61, 24.177], [7.6, 1.245, 20.995], [9.248, 2.894, 22.783], [0.344, 2.872, 19.188], [8.808, 0.663, 17.123], [1.77, 5.986, 17.188], [5.571, 6.613, 18.626], [9.771, 9.485, 12.554], [3.348, 1.953, 16.998], [1.158, 0.192, 15.169], [2.821, 2.551, 14.262], [5.914, 7.568, 15.04], [9.229, 0.035, 20.473], [3.894, 9.86, 15.116], [9.952, 0.952, 18.905], [2.164, 2.006, 19.218], [9.267, 6.826, 16.439], [3.745, 4.328, 20.46], [10.271, 5.348, 17.263], [3.605, 3.339, 15.825], [7.211, 8.847, 15.015], [1.266, 8.28, 14.047], [1.379, 1.378, 13.754], [10.29, 2.798, 17.392], [0.686, 7.661, 16.624], [1.979, 4.427, 15.952], [8.272, 8.681, 16.772], [4.907, 1.173, 11.772], [5.564, 8.914, 17.505], [9.574, 5.658, 14.956]]}, "structure_after_r2SCAN": {"cell_angstrom": [10.5, 10.5, 30.0], "elements": "Si O Si O O O O O O Si O O Si O O O Si O O O Si O O O Si O O O O O Si O Si Si Si Si Si Si O O O O O Si Si O O O Si O O Si O Si Si O O Si O Si O O O O Si O O O O O Si O O O O Hf O O O O Hf O O Hf O Hf Hf O O O O O Hf O Hf O Hf O Hf Hf Hf O Hf O Hf O Hf O Hf O O Hf O O Hf O Hf O O O O O O Hf Hf Hf Hf O O O O Hf O O O O O O O O O Hf O O Ta Sn Sn O O O O O O Ta O O O Ta O O Ta Ta O Ta O O O O O O O", "tags": "110101100111101110000000111110101111000111001001001010011001101110010001122221121222121211112112111212122211222112112211121112211222222211112212111111111111111111111111111", "positions_angstrom": [[9.504, 2.018, 11.438], [0.413, 1.305, 11.838], [9.562, 9.841, 6.679], [10.348, 7.041, 12.133], [8.583, 8.67, 6.07], [9.879, 3.62, 11.633], [2.64, 0.038, 12.78], [3.155, 3.699, 8.234], [9.185, 4.072, 5.974], [3.464, 5.091, 11.639], [3.078, 10.215, 10.317], [1.318, 8.131, 10.018], [7.672, 8.104, 9.928], [2.905, 9.26, 7.966], [3.985, 7.841, 9.86], [6.327, 2.937, 10.518], [2.74, 8.839, 9.531], [1.441, 1.63, 7.669], [7.373, 2.01, 6.153], [2.531, 6.176, 7.684], [7.741, 3.559, 6.605], [5.068, 5.57, 7.963], [2.299, 7.861, 5.743], [6.284, 1.317, 8.425], [3.85, 10.395, 11.74], [1.321, 3.116, 9.985], [9.16, 7.476, 9.917], [4.318, 3.788, 12.011], [8.414, 1.154, 12.34], [8.574, 0.166, 7.695], [8.34, 10.035, 12.237], [7.752, 3.458, 8.26], [4.888, 7.652, 11.207], [7.269, 2.356, 9.345], [5.466, 2.67, 11.861], [6.364, 3.121, 14.748], [7.122, 0.737, 7.168], [2.515, 6.272, 6.066], [0.587, 4.054, 7.689], [4.76, 9.066, 11.994], [6.417, 2.916, 13.153], [3.421, 5.354, 10.072], [2.121, 0.061, 5.765], [1.067, 1.28, 6.1], [10.341, 8.11, 13.346], [4.037, 5.784, 5.589], [10.129, 0.573, 5.766], [0.429, 5.595, 10.113], [3.575, 5.255, 8.518], [0.416, 9.106, 7.19], [7.805, 3.206, 15.414], [7.108, 8.424, 6.769], [5.342, 2.011, 15.381], [5.492, 5.781, 6.403], [1.964, 9.177, 6.64], [7.856, 9.526, 10.759], [7.367, 9.444, 13.397], [1.657, 3.068, 8.406], [7.347, 8.009, 8.329], [0.741, 4.272, 10.988], [6.437, 7.366, 10.738], [6.373, 9.893, 6.61], [4.239, 6.448, 12.139], [1.919, 4.731, 12.057], [0.111, 7.124, 10.526], [0.985, 2.749, 5.391], [1.237, 5.369, 5.518], [8.706, 1.894, 9.998], [6.233, 7.219, 6.137], [6.572, 4.59, 6.077], [0.334, 4.105, 6.088], [3.489, 6.933, 16.045], [3.157, 9.408, 17.348], [2.102, 7.848, 22.523], [0.339, 2.914, 24.338], [3.851, 6.734, 22.81], [5.596, 5.328, 22.324], [0.239, 1.618, 20.711], [3.924, 1.325, 20.647], [7.355, 0.108, 24.275], [5.431, 5.199, 20.074], [3.847, 2.918, 24.337], [0.345, 0.106, 24.281], [3.845, 1.483, 22.812], [9.186, 7.927, 14.568], [0.351, 6.731, 22.817], [7.272, 8.021, 18.384], [7.343, 2.917, 24.334], [7.431, 6.87, 16.369], [5.326, 4.436, 15.122], [0.354, 9.5, 20.504], [3.638, 4.319, 17.264], [9.093, 4.067, 23.912], [8.865, 6.551, 18.319], [4.005, 8.044, 18.595], [2.089, 0.071, 22.327], [3.932, 2.614, 18.831], [3.433, 9.309, 20.01], [5.643, 0.066, 20.132], [2.093, 4.066, 23.912], [4.856, 0.129, 16.45], [5.595, 2.599, 22.517], [2.341, 8.881, 15.471], [3.843, 5.358, 24.278], [0.341, 1.481, 22.81], [3.857, 8.166, 24.338], [9.801, 3.655, 15.527], [5.724, 3.533, 19.102], [5.596, 4.068, 23.906], [7.35, 8.167, 24.336], [5.601, 7.851, 22.515], [2.0, 0.089, 20.246], [8.43, 8.443, 20.087], [9.094, 5.327, 22.331], [2.168, 5.454, 20.213], [3.906, 6.587, 20.616], [9.104, 9.319, 23.908], [9.104, 7.849, 22.523], [1.291, 4.032, 19.038], [0.047, 2.457, 14.222], [9.25, 3.658, 19.641], [0.356, 8.164, 24.344], [5.102, 0.912, 18.403], [5.392, 6.313, 16.086], [9.115, 5.561, 20.077], [7.346, 1.483, 22.806], [5.604, 9.316, 23.907], [5.756, 8.624, 19.647], [2.442, 6.615, 18.551], [5.598, 0.074, 22.324], [7.342, 5.36, 24.284], [7.351, 6.734, 22.811], [3.848, 0.108, 24.28], [2.092, 2.595, 22.526], [9.099, 0.074, 22.32], [2.087, 5.323, 22.328], [7.101, 10.58, 15.859], [7.496, 10.196, 18.649], [0.35, 6.324, 20.687], [7.248, 6.092, 20.559], [0.345, 5.356, 24.289], [2.102, 9.317, 23.912], [7.43, 0.894, 20.758], [9.093, 2.601, 22.518], [0.137, 2.497, 19.006], [8.626, 0.437, 17.135], [1.992, 5.664, 16.839], [5.524, 6.408, 18.259], [9.836, 9.499, 12.646], [3.363, 1.784, 16.778], [1.125, 0.008, 15.096], [2.76, 2.297, 14.103], [5.924, 7.545, 14.611], [9.059, -0.36, 20.295], [4.019, 9.762, 14.943], [9.851, 0.502, 18.708], [1.938, 1.57, 18.847], [9.507, 6.685, 16.392], [3.627, 4.07, 20.263], [10.481, 5.043, 17.04], [3.556, 3.175, 15.583], [7.332, 8.662, 15.117], [1.32, 8.099, 13.922], [1.306, 1.141, 13.594], [9.635, 2.271, 17.157], [0.803, 7.41, 16.408], [1.868, 4.253, 15.435], [8.692, 8.854, 16.828], [4.829, 1.191, 11.796], [5.702, 8.679, 17.014], [9.231, 5.482, 14.954]]}, "run_times": ["melt and quench of 2 cells with the learned potential PET-MAD, 64 runs (171 atoms): 2,475 to 5,397 s each on 4 vCPUs (AMD EPYC, Intel Xeon).", "r²SCAN relaxation, 128 runs (171 atoms): 139 to 2,448 s each on 16 vCPUs (AMD EPYC, Intel Xeon).", "HSE06 single point, 4 runs (171 atoms): 484 to 1,053 s each on 16 vCPUs (AMD EPYC, Intel Xeon)."]}